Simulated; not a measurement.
{"formula": "Ta3SBr6Cl", "space_group": "P3m1", "property": "effective masses", "method": {"name": "r²SCAN+rVV10 without spin–orbit coupling or phonons, as the bare bands' conductivity masses, averaged over each edge's carriers at 300 K", "program": "The DFT code and BoltzTraP2 26.3.1", "known_error": "We have no test on bands as narrow as its holes', whose masses depend strongly on the functional, and whose real carriers often hop as small polarons, while in our tests the electrons' masses of 12 semiconductors were 8% off HSE06's."}, "notes": ["A carrier's mass is the harmonic mean over directions.", "The distance to the next band is the least at one k-point, among the states within 0.1 eV of the edge."], "caution": "The crystal's structure or ground state is in some doubt; see the notes after the results.", "structure": {"cell": {"a": 7.02, "c": 6.347}, "sites": [["Ta", "3d", 0.1352, 0.8648, 0], ["S", "1a", 0, 0, 0.273], ["Br", "3d", 0.5021, 0.4979, 0.2278], ["Br", "3d", 0.8299, 0.1701, 0.7319], ["Cl", "1b", "1/3", "2/3", 0.8056]], "relaxed_in": "r²SCAN+rVV10", "starting_structure": "a calculated one, made by putting other elements into a structure from the Materials Project or the Crystallography Open Database and relaxing it with the learned potential PET-OMat"}, "values": {"electron_mass_mₑ": 2.8, "electron_masses_by_direction_mₑ": {"in the ab plane": 6.4, "along c": 1.3}, "electron_density_of_states_mass_mₑ": 5.8, "effective_density_of_conduction_states_at_300_K_per_cm3": 3.5e+20, "conduction_bottom_at": "M", "distance_to_the_next_conduction_band_eV": 0.95, "hole_mass_mₑ": 7.2, "hole_masses_by_direction_mₑ": {"in the ab plane": 6.7, "along c": 8.6}, "hole_density_of_states_mass_mₑ": 10, "effective_density_of_valence_states_at_300_K_per_cm3": 8e+20, "valence_top_at": "M", "distance_to_the_next_valence_band_eV": 0.0}, "ground_state": {"method": "r²SCAN+rVV10", "program": "dft", "energy_above_hull_meV_per_atom": 9, "magnetic_order": "none"}, "notes_on_the_results": {"notes": ["The remaining notes are on the crystal's structure and ground state.", "At its size, the gap in r²SCAN+rVV10 is typically 20 to 40% too narrow, by our tests, and can be under half the real one."]}, "run_times": {"this_property": ["r²SCAN+rVV10 single point with band energies (11 atoms, 48 k-points, bands at 31 k-points): 15 s on 4 vCPUs (Intel Xeon).", "r²SCAN+rVV10 single point with band energies, 3 runs (11 atoms, 48 k-points): from 13 s to 34 s (both of those: bands at 320 k-points) on 16 vCPUs, summing to 64 s.", "BoltzTraP2, band interpolation and Boltzmann transport (11 atoms, 3 bands, 171 irreducible k-points): 4 s on 4 vCPUs (AMD EPYC).", "Together these used 18 vCPU-minutes."]}}